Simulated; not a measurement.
{"formula": "B6O", "space_group": "R-3m", "property": "the elastic constants, and the bulk, shear and Young's moduli", "method": {"name": "small strains, starting from the crystal as relaxed in revPBE+D3", "program": "our DFT code", "run_in": "revPBE+D3", "as_run": ["Our DFT code strained the relaxed crystal, in revPBE+D3."], "in_general": "The cell is strained slightly along each independent direction, its atoms are relaxed, and the elastic constants are read from the stresses, in the ground state's own method and magnetic order. The moduli are Hill's means for a dense polycrystal at 0 K. They say how a perfect crystal gives at first, and nothing of when it yields or breaks. Our DFT code, VASP or ABINIT gives the forces and stresses, and our own scripts fit the constants to them. Outside our DFT code they also relax the atoms, and they correct VASP's stress for its cutoff."}, "notes": ["Our DFT code strained the relaxed crystal, in revPBE+D3."], "values": {"bulk_modulus_in_GPa": 233, "shear_modulus_in_GPa": 212, "Young's_modulus_in_GPa": 488}, "structure": {"cell": {"a": 5.358, "c": 12.187}, "sites": [["B", "18h", 0.1104, 0.8896, 0.3872], ["B", "18h", 0.1581, 0.8419, 0.1402], ["O", "6c", 0, 0, 0.1203]], "relaxed_in": "revPBE+D3", "starting_structure": "a measured one from the Crystallography Open Database"}, "notes_on_the_results": {"notes": ["Elastic constants in GPa (atoms relaxed under strains of about 1%, x along a and y in the plane of a and b): C₁₁ = 596, C₁₂ = 129, C₁₃ = 49.9, C₃₃ = 476, C₄₄ = 183, C₁₄ = 26.0.", "A polycrystal, by Hill's mean: bulk modulus 233 GPa, shear modulus 212 GPa, Young's modulus 488 GPa, Poisson's ratio 0.15."]}, "run_times": {"this_calculation": ["Our DFT code, revPBE+D3 relaxation in a fixed cell for the elastic constants, 4 runs (14 atoms, 6×6×6 k-mesh, 4 steps): 4 s each on 16 vCPUs (AMD EPYC), summing to 16 s."]}}